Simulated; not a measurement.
{"formula": "Hg0.867Ru0.133S", "space_group": "F-43m", "property": "random alloy", "of": {"alloy": "Hg1-xRuxS", "x": 0.133}, "method": {"name": "r²SCAN+rVV10 on a special quasirandom cell of 60 atoms, at 0 K and without the entropy of mixing", "program": "The DFT code, and icet 4.0 for the arrangement", "known_error": "We have no test on such alloys, and in our tests on eight alloys of two metals, the mixing energy missed the measured or fitted one by 17 meV per atom on average, and by 48 in Cu–Au."}, "notes": ["The cell holds only 4 Ru atoms, so it is a rough stand-in for a random alloy.", "The distances are means over each shared site's 4 nearest atoms.", "The formation energy is relative to solid Hg, hcp Ru and orthorhombic S₈."], "caution": "Some of these results are doubtful; see the notes after them.", "structure": {"cell": {"a": 5.802}, "sites": [[{"Hg": 0.867, "Ru": 0.133}, "4a", 0, 0, 0], ["S", "4c", 0.25, 0.25, 0.25]], "relaxed_in": "r²SCAN+rVV10", "starting_structure": "one between the relaxed HgS and RuS, both begun in the structure of HgS, which is a measured one from the Crystallography Open Database"}, "values": {"mixing_energy_meV_per_atom": 70.6, "interaction_parameter_eV_per_shared_site": 1.222, "formation_energy_eV_per_atom": -0.134, "density_g_per_cm3": 7.46, "volume_Å3_per_atom": 24.41, "volume_above_vegards_law_percent": 0.3, "mean_nearest_neighbour_distances_Å": {"Hg–S": 2.57, "Ru–S": 2.24}}, "ground_state": {"method": "r²SCAN+rVV10", "program": "dft", "energy_above_hull_meV_per_atom": 191}, "notes_on_the_results": {"notes": ["Those differ slightly, which adds to the error of any difference between the runs, and can by itself fail a check.", "By a learned potential, RuS would distort in this structure and gain 105 meV per atom. Its energy and volume leave that out, while the alloy's cell was free to distort, so the mixing energy may be too low, and the departure from Vegard's law may be the distortion's.", "Among measured and predicted phases the hull is of HgS (P3_221), RuS2 (Pa-3) and Hg, and lies 120 meV per atom below the end members in this structure, from which the mixing energy is taken.", "The mixing energy takes the end members on the cell's own k-points, and would be 70.6 meV per atom with them on their usual meshes. In our tests on small cells of metals, the k-points left errors of up to 4 meV per atom in the mixing energy.", "Neither end member was found to have moments, and the cell was calculated without spin. Another cell, which was started with parallel spins on Ru, gave a mixing energy of 70.6 meV per atom, at x = 0.133.", "The structure is the supercell's average, in HgS's symmetry, and the atoms lie up to 0.63 Å from its sites. A learned potential took the relaxation's first steps, and DFT finished it."]}, "run_times": {"this_property": ["r²SCAN+rVV10 single point, 4 runs (2 atoms): from 3 s (6×6×6 k-mesh, spin-polarised) to 6 s (1,024 k-points, spin-polarised, light settings) on 4 vCPUs (AMD EPYC), summing to 18 s.", "r²SCAN+rVV10 relaxation, 2 runs (2 atoms, 4 steps): 6 s (16×16×16 k-mesh) and 7 s (12×12×12 k-mesh) on 4 vCPUs (AMD EPYC).", "r²SCAN+rVV10 single point with band energies, 3 runs (2 atoms, 1,024 k-points): from 5 s (bands at 145 k-points) to 5 s (bands at 2 k-points) on 4 vCPUs (AMD EPYC), summing to 15 s.", "r²SCAN+rVV10 single point with density of states (2 atoms, 14×14×14 k-mesh): 4 s on 4 vCPUs (AMD EPYC).", "r²SCAN+rVV10+SOC single point with density of states (2 atoms, 14×14×14 k-mesh): 7 s on 16 vCPUs (AMD EPYC).", "r²SCAN+rVV10+SOC single point with band energies, 2 runs (2 atoms, 14×14×14 k-mesh): 7 s (with a search for the band edges over many further k-points) and 8 s (bands at 7 k-points) on 4 vCPUs (AMD EPYC).", "The learned potential PET-MAD, first guess at the structure, which DFT may not use (2 atoms): 12 s on 4 vCPUs (Intel Xeon).", "r²SCAN+rVV10 single point, 9 runs: from 4 s (2 atoms, 12×12×12 k-mesh, light settings) to 27 s (2 atoms, 2,400 k-points) on 4 vCPUs (AMD EPYC), summing to 88 s.", "r²SCAN+rVV10 single point, 2 runs (60 atoms, 80 k-points): 3.1 to 3.4 min each on 16 vCPUs (AMD EPYC).", "r²SCAN+rVV10 relaxation, 5 runs (2 atoms, spin-polarised): from 6 s (1,024 k-points, 2 steps) to 17 s (14×14×14 k-mesh, 4 steps) on 4 vCPUs (AMD EPYC), summing to 59 s.", "r²SCAN+rVV10 relaxation, 5 runs: from 5 s (2 atoms, 18×18×18 k-mesh, spin-polarised, 4 steps) to 14 min (60 atoms, 36 k-points, spin-polarised, 5 steps) on 16 vCPUs (AMD EPYC), summing to 32 min.", "r²SCAN+rVV10 single point (2 atoms, 5×5×5 k-mesh, spin-polarised): 11 s on 4 vCPUs (AMD EPYC).", "r²SCAN+rVV10 single point with band energies (2 atoms, 11×11×11 k-mesh, bands at 199 k-points): 7 s on 4 vCPUs (AMD EPYC).", "r²SCAN+rVV10 single point with band energies, 2 runs (60 atoms, 36 k-points): 4.5 min (bands at 76 k-points) and 6.8 min (bands at 125 k-points) on 16 vCPUs (AMD EPYC).", "The learned potential PET-OMat, relaxations of the shaken end members, with the choice of their supercell (60 atoms): 36 s on 4 vCPUs (Intel Xeon).", "icet and the learned potential PET-OMat, search for a special quasirandom structure, and its relaxation to start DFT from (60 atoms): 36 s on 4 vCPUs (Intel Xeon).", "r²SCAN+rVV10 relaxation, unconverged, 2 runs (60 atoms, 36 k-points, 6 steps): 5.5 min and 14 min (spin-polarised) on 16 vCPUs (AMD EPYC).", "Together these used 19 vCPU-hours.", "Of these, the runs added for a random alloy's supercell (methods run: r²SCAN+rVV10, a learned potential) used 19 vCPU-hours.", "A calculation may also rest on runs that weren't added for it.", "Its runs, timed or not, include those on its pure end members."]}}